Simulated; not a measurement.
{"formula": "TiCoSi", "space_group": "Pnma", "property": "surface energy and work function", "of": {"face": "(1 0 1)", "termination": "Si, with Ti at 0.09 Å beneath it as cut"}, "method": {"name": "r²SCAN on a slab", "program": "dft", "known_error": "In our r²SCAN tests on four faces of Fe and Ni, work functions were 0.25 to 1.0 eV too low, and Fe's mean surface energy matched measurement; other magnets' are untested."}, "notes": ["The slab was started in the crystal's magnetic order, and no other was tried at the face.", "The surface stress is rough: in our test on one face of a metal, it went from 0.8 to 1.9 N/m with the mesh and the thickness.", "The moments are sizes, for each element's outermost atoms, however deep those lie. Each is within a sphere whose radius is about 0.4 of its atom's shortest bond, so a change in that bond at the face changes the value by that alone.", "The cut breaks 17.6 Ti–Co (2.80 to 2.92 Å), 17.6 Ti–Si (2.61 to 2.64 Å), 17.6 Ti–Ti (3.13 to 3.22 Å) and 5.9 Co–Si (2.33 Å) bonds per nm², for the two new faces together.", "The slab is bare and stoichiometric. A learned potential (PET-OMat) chose its cut and starting positions, from which r²SCAN relaxed it. A reconstruction may have been missed, and no other thickness was tried.", "The remaining notes are on the crystal's structure and ground state.", "r²SCAN can give a metal moments that are too large, or that the real one lacks, and can choose the wrong order."], "caution": "The crystal's structure or ground state is in some doubt; see the notes after the results.", "structure": {"cell": {"a": 6.064, "b": 3.732, "c": 6.822}, "sites": [["Ti", "4c", 0.0109, 0.25, 0.1922], ["Co", "4c", 0.1498, 0.25, 0.5626], ["Si", "4c", 0.276, 0.25, 0.8856]], "relaxed_in": "r²SCAN", "starting_structure": "a calculated one from the Materials Project", "slab": {"atoms": 36, "thickness_A": 13.6, "surface_cell": {"a": 3.73, "b": 9.13, "gamma": 90.0}}}, "values": {"surface_energy_J_per_m2": 2.28, "work_function_eV": 3.91, "tensile_surface_stress_averaged_over_directions_N_per_m": 0.6, "outer_atoms_move_out_from_slab_middle_A": {"Si": -0.02}, "moment_within_spheres_of_topmost_atoms_μB": {"Co": 0.42}, "their_moment_within_spheres_in_the_crystal_μB": {"Co": 0.67}}, "ground_state": {"method": "r²SCAN", "program": "dft", "energy_above_hull_meV_per_atom": 0, "magnetic_order": "ferromagnetic"}, "notes_on_the_results": {"notes": ["The remaining notes are on the crystal's structure and ground state.", "Learned potentials relaxed some other structures of this formula and put them higher, and DFT didn't calculate them, so one may still be lower."]}, "run_times": {"this_property": ["The learned potential PET-OMat, first guess at the structure, which DFT may not use (12 atoms): 10 s on 4 vCPUs (AMD EPYC).", "The learned potential PET-OMat, screening and relaxations of candidate slabs, 3 runs (at most 96 atoms): from 42 s (1 face) to 3.2 min (13 faces) on 16 vCPUs, summing to 4.8 min.", "r²SCAN relaxation in a fixed cell (36 atoms, 40 k-points, spin-polarised, cell with vacuum, 6 steps): 8 s on one H100 GPU.", "r²SCAN relaxation in a fixed cell, 4 runs (spin-polarised, cell with vacuum): from 69 s (24 atoms, 60 k-points, 6 steps) to 4.5 min (48 atoms, 30 k-points, 8 steps) on 16 vCPUs (AMD EPYC), summing to 9.1 min.", "r²SCAN single point, 2 runs (spin-polarised): 4 s (12 atoms, 1,350 k-points) and 7 s (36 atoms, 90 k-points, cell with vacuum) on one H100 GPU.", "r²SCAN single point, 6 runs (spin-polarised): from 33 s (12 atoms, 1,350 k-points) to 4.5 min (48 atoms, 60 k-points, cell with vacuum) on 16 vCPUs (AMD EPYC), summing to 11 min.", "r²SCAN single point (12 atoms, 1,320 k-points, spin-polarised): 2.7 min on 4 vCPUs (Intel Xeon Platinum 8488C).", "Together these used 6.7 vCPU-hours and 20 s of an H100.", "These runs were for 5 cuts of its faces together."]}}